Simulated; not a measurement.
{"formula": "Ba3SiO5", "space_group": "I4/mcm", "property": "point defect", "of": {"defect": "Cl on O's site", "site": ["O", "4c", 0, 0, 0]}, "method": {"name": "DD-RSH-CAM supercell at one k-point, with the atoms held where r²SCAN left them after a search in PBEsol, and corrected for its size", "program": "VASP 6.6.1, with our DFT code for the band gap and the permittivities, and pydefect 0.10.1 for the correction", "known_error": "Seventeen donors' levels were 0.19 eV from measured ones on average, but the six deeper than 0.1 eV were 0.4 off and the worst 1.7."}, "notes": ["Charges from +1 to −1 were calculated, in a supercell of 72 atoms whose images lie 10.3 Å apart. There, at one mean-value k-point, away from Γ, VASP relaxed nine defect structures with PBEsol, and then, with r²SCAN, the best at each charge that the defect held. A relaxation stops, often at its first step in the second functional, once it is predicted to gain under 4 meV more in the first or 8 meV in the second, and that gain is counted. One that runs out of steps may have up to 50 meV left. The size correction (after Kumagai and Oba) uses a static permittivity of 20 to 28 by axis. Of two sites it is on the one that is lowest at a charge of +1, by 1.73 eV in PBEsol. Its other charges were started only there, and on another site its levels may differ.", "Only the nearest neighbours are listed, so longer bonds may be left out.", "In our tests on nine oxides of Zn, Cd or main-group metals, DD-RSH-CAM's gap was always wider than the measured one, by 0.7 eV on average. So this gap may be too wide, and levels may lie nearer one edge or both than is given.", "The remaining notes are on the crystal's structure and ground state.", "The gap in r²SCAN is typically 20 to 30% too narrow, by our tests."], "values": {"host_band_gap_eV": 6.52, "stable_charges": [1, 0], "further_charges_may_be_stable": true, "transition_levels": [{"charges": "+1/0", "above_valence_band_eV": 5.9, "below_conduction_band_eV": 0.62}]}, "structure": {"cell": {"a": 7.299, "c": 11.273}, "sites": [["Ba", "4a", 0, 0, 0.25], ["Ba", "8h", 0.1824, 0.6824, 0], ["Si", "4b", 0, 0.5, 0.25], ["O", "4c", 0, 0, 0], ["O", "16l", 0.1272, 0.6272, 0.3373]], "relaxed_in": "r²SCAN", "starting_structure": "a measured one from the Crystallography Open Database"}, "ground_state": {"method": "r²SCAN", "program": "our DFT code", "energy_above_hull_meV_per_atom": 0, "magnetic_order": "none"}, "notes_on_the_results": {"notes": ["VASP then ran DD-RSH-CAM on two of the defect's structures and on the perfect cell, with the atoms held. Those are the states that were stable in r²SCAN or might become so, and the hybrid hasn't tested any other charge. The valence-band top is the perfect cell's highest level, moved by r²SCAN's step from its k-point to the true top, and the gap of 6.5 eV is DD-RSH-CAM's by our DFT code. DD-RSH-CAM's share of exact exchange falls from 100% at short range to 28% at long range, which is the inverse of the crystal's electronic permittivity, and is half way between at 0.3 Å.", "As the Fermi level rises through the gap, the defect's charge goes from +1 to 0. (+1/0) lies 5.90 eV above the valence-band top and 0.62 eV below the conduction-band bottom. No negative state was found to be stable in the gap (but no starting structure put a second electron into the first one's distortion).", "Counting from the valence-band top, the study from r²SCAN's energies, in HSE06's gap of 5.0 eV, has (+1/0) at 4.56 eV. That puts (+1/0) 0.45 eV below HSE06's conduction-band bottom. That study's energy at a charge of 0 isn't plain r²SCAN's, whose self-interaction tends to spread a carrier. The trapped electron's energy is taken from its orbital, as calculated in the same structure without that carrier. Not all of that study's levels are settled.", "At a charge of +1, it has 6 Ba at 2.89 to 3.03 Å and 8 O at 3.40 Å, where O had 6 Ba at 2.67 to 2.82 Å and 8 O at 3.41 Å. At a charge of 0, with one unpaired electron and 61% of the atoms' spin on two Ba, it has 6 Ba at 2.89 to 3.03 Å and 8 O at 3.39 to 3.44 Å, where O had 6 Ba at 2.67 to 2.82 Å and 8 O at 3.41 Å.", "With self-interaction taken out, the study in r²SCAN traps an electron 0.45 eV from the conduction-band bottom, at a charge of 0. Methods can differ by half an eV or more on such a carrier, even on one structure."]}, "run_times": {"this_property": ["Our DFT code, r²SCAN DFPT permittivity and Born charges with their ground state (18 atoms, 32 k-points, 32-point k-mesh for the density and further k-points of its own for the field's response): 11 s on 16 vCPUs (AMD EPYC).", "Our DFT code, RPA@r²SCAN dielectric matrix at one q-point with its ground state (18 atoms, 4 k-points, 1,253 empty bands, 150 eV screening cutoff): 41 s on 16 vCPUs (AMD EPYC).", "Our DFT code, DD-RSH-CAM single point (18 atoms, 16 k-points): 22 s on 16 vCPUs (AMD EPYC).", "Our DFT code, DD-RSH-CAM's screened stand-in single point with band energies (18 atoms, 16 k-points, bands at 1 k-point): 37 s on 16 vCPUs (AMD EPYC).", "Our DFT code, r²SCAN single point (18 atoms, 32 k-points): 8 s on 4 vCPUs (AMD EPYC).", "Our DFT code, HSE06 single point with band energies (18 atoms, 16 k-points, bands at 1 k-point): 31 s on 16 vCPUs (AMD EPYC).", "Our DFT code, r²SCAN single point with band energies (18 atoms, 75 k-points, bands at 4 k-points): 6 s on 4 vCPUs (AMD EPYC).", "Our DFT code, r²SCAN DFPT Γ-point phonons, permittivity and Born charges with their ground state (18 atoms, 32 k-points, 32-point k-mesh for the density and further k-points of its own for the field's response): 26 s on 16 vCPUs (AMD EPYC).", "pydefect, finite-size charge corrections, 13 runs: 2 to 3 s each on 4 vCPUs, summing to 28 s.", "Its runs, timed or not, include those on the perfect crystal, and the semilocal search for the defect's structures."]}}